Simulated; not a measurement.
{"title": "AsH₂* + H* → AsH* + H₂(g), at two bonded surface atoms (Si–AsH₂ and Si–H) on otherwise H-covered Si(110)", "sort": "elimination from an adsorbed fragment", "process": "epitaxy on Si from the vapour, or its doping, pretreatment or contamination", "equation": "AsH₂* + H* → AsH* + H₂(g)", "surface": "H-covered Si(110): unreconstructed. Each dangling bond bears H, except at the reacting site. The site is two bonded surface atoms (Si and Si), of which the first bears AsH₂ and the second H. In the equation, * marks a group on the surface.", "series": [{"series": "elimination from an adsorbed fragment, as the reaction changes (crystal: Si; face: (110); cover of the other sites: H; site: two bonded surface atoms)", "what_changes": "the reaction", "here": "AsH₂* + H* → AsH* + H₂(g), at two bonded surface atoms (Si–AsH₂ and Si–H)"}, {"series": "elimination from an adsorbed fragment, as the face changes (reaction: AsH₂* + H* → AsH* + H₂(g); crystal: Si; cover of the other sites: H)", "what_changes": "the face", "here": "(110), at two bonded surface atoms (Si–AsH₂ and Si–H)"}, {"series": "elimination from an adsorbed fragment, as the crystal changes (reaction: AsH₂* + H* → AsH* + H₂(g); face: (110); cover of the other sites: H; site: two bonded surface atoms)", "what_changes": "the crystal", "here": "Si, at two bonded surface atoms (Si–AsH₂ and Si–H)"}, {"series": "elimination from an adsorbed fragment, as the site's atoms change (reaction: AsH₂* + H* → AsH* + H₂(g); crystal: Si; face: (110); cover of the other sites: H; site: two bonded surface atoms)", "what_changes": "the site's atoms", "here": "at two bonded surface atoms (Si–AsH₂ and Si–H)"}], "method": {"slab": "The slab has 5 atomic layers, and was built at the bulk's r²SCAN+rVV10 lattice constants. Its lowest layer is held, as is the underside's ending of H. The top's reconstruction and cover were chosen, and weren't tested against others. For this record DFT relaxed all but the 24 held atoms of the slab's 86 (Si₆₀AsH₂₅), in a periodic cell of 11.53 by 10.87 Å at 90° (1.25 nm²) that is 25 Å high. Any DFT that went into making the slab beforehand, as for its lattice constants, was done in our DFT code, another plane-wave PAW code.", "dft": "Plane-wave PAW DFT in VASP 6.6.1, with a cutoff of 500 eV, a 2×2 mesh of k-points shifted from Γ by 0.5 and 0.5 of a step, Gaussian smearing of 0.02 eV and a dipole correction. Each gas is one molecule in a box, at the same cutoff. The PAW datasets are VASP's As_d, H_GW and Si, whose projectors are applied in real space on slabs. Structures were converged on r²SCAN+rVV10's own forces, to 0.03 eV/Å unless a doubt says otherwise, by our optimiser, in which a learned potential only chooses the next point. Each energy is then a single point from a fresh start, with its total moment held at a whole number. Where a closed shell on a slab had orbitals that polarise easily, or a narrow gap, a start with opposed moments was tried too, and a triplet if that won, if the gap was narrow or, in r²SCAN+rVV10, if one atom had filled and empty levels close together. A molecule with a small gap was tried at other total moments. Other methods began from r²SCAN+rVV10's moments, and on a slab kept an open shell's total. The lowest state is given, and that search can miss a lower one. The values in HSE06-D3(BJ), rev-vdW-DF2 and RPBE are such single points on r²SCAN+rVV10's structures, and not those methods' own minima or saddles. RPBE has no dispersion term, so can put a state that dispersion binds, as it does a large adsorbed molecule, far too high. Short launches in RPBE start each run, seed its spins, and print the charges of r²SCAN+rVV10's orbitals, which they then hold still. Their energies and forces, of which VASP can warn, aren't used.", "search": "Paths were searched with the potential PET-MAD (PET-MAD-S 1.6, learned from r²SCAN without spin), with D3(BJ) added. From 4 choices of reacting atoms it relaxed 96 poses with the bonds half made, tried to climb from 4 of them to saddles, and drove the bonds from 10 other starts, and found 10 paths, repeats included. The choices were of these sorts: the group's H leaves with the other site's H; the group's H leaves with the other site's H, and its As atom bonds to that site. 4 of the lowest paths were then tried in DFT. The record gives one that runs downhill from the gas if there is one, and otherwise the lowest, preferring those without side reactions. Each saddle has a negative curvature in DFT, and was followed down on both sides. A lower path, or another reaction altogether, may exist.", "zero_point_terms": "They are harmonic, from the vibrations of 9 atoms at and around the reacting bonds, with all the others held. Each is for r²SCAN+rVV10's own states, and needn't suit a method whose value is between others. DFT's are from central differences of 0.03 Å, which soften the turning of an X–H, so that a free H₂'s or HF's reads up to about 200i cm⁻¹. "}, "known_errors": ["This sort of step hasn't been checked against measurements. Where 17 of our saddles' energies from the gas were set against experiments, mostly for small molecules on silicon and metals, r²SCAN+rVV10 was off by 0.38 eV on average (70% of their mean size), and too low in 16. On the same structures the error was 0.30 eV (55%) in rev-vdW-DF2, 0.28 eV (51%) in RPBE. These checks, and any counts of repeated searches, are from calculations in our DFT code, another code. On our DFT code's structures for 81 cases, VASP's barriers and energies differed from that code's by a mean 0.016 eV in r²SCAN+rVV10 (1.4% of their mean size), by 0.009 eV or less in HSE06-D3(BJ) and RPBE (under 1%), and by 0.031 eV in rev-vdW-DF2 (3%). In the 38 quickest of 64 cases that were repeated whole, r²SCAN+rVV10's values differed by a median 0.013 eV (1%). But three of those searches ended with another path or site, and had values up to fourfold, or 1.5 eV, apart.", "In 94 random steps of this kind, a second search with two to four times the tries found a path more than 0.1 eV lower, or one with no barrier, in 6, where barriers averaged 1.0 eV. Six slower ones hadn't ended, and neither search can find a mechanism that wasn't among its routes.", "In our DFT code, a finer k-mesh moved barriers and reaction energies by under 0.01 eV on average (under 1%), and by 0.17 eV at most.", "Energies are electronic ones, extrapolated to no smearing, with no zero-point, thermal or entropy terms and no spin–orbit coupling. They hold for this slab and coverage, and the slab's size wasn't varied for this case."], "doubts": ["Some of these results are doubtful; see the notes after them."], "reacting_bonds": {"site_and_mechanism": "the group's H leaves with the other site's H", "bonds_to_form": ["H85–H83"], "bonds_to_break": ["As84–H85", "Si2–H83"]}, "outcome": "One saddle was found on the path.", "values": [{"quantity": "barrier", "definition": "The energy of the saddle less that of the surface before the step.", "eV": {"r²SCAN+rVV10": 2.06, "HSE06-D3(BJ)": 2.11, "rev-vdW-DF2": 1.9, "RPBE": 1.94}, "agreement": "The slab's 3 methods with dispersion span 0.21 eV, or 10% of r²SCAN+rVV10's value.", "zero_point_term_to_add_eV": {"r²SCAN+rVV10": -0.11}}, {"quantity": "reverse barrier", "definition": "The energy of the saddle less that of the path's end.", "eV": {"r²SCAN+rVV10": 0.07, "HSE06-D3(BJ)": 0.07, "rev-vdW-DF2": -0.07, "RPBE": 0.1}, "agreement": "The slab's 3 methods with dispersion disagree on the sign, and span 0.14 eV.", "zero_point_term_to_add_eV": {"r²SCAN+rVV10": 0.05}}, {"quantity": "largest rise", "definition": "Each method's own largest rise from one state to a later one, between the reactants and the products, among the states that it calculated. In r²SCAN+rVV10 it's from the surface before the step to the saddle.", "eV": {"r²SCAN+rVV10": 2.06, "HSE06-D3(BJ)": 2.11, "rev-vdW-DF2": 2.01, "RPBE": 1.94}, "agreement": "The slab's 3 methods with dispersion span 0.10 eV, or 5% of r²SCAN+rVV10's value.", "zero_point_term_to_add_eV": {"r²SCAN+rVV10": -0.11}}, {"quantity": "reaction energy", "definition": "The energy of the products apart less that of the surface before the step. It's negative where the step releases energy. The surface after was relaxed from this path's end, and may not be in its lowest form.", "eV": {"r²SCAN+rVV10": 2.01, "HSE06-D3(BJ)": 2.08, "rev-vdW-DF2": 2.01, "RPBE": 1.82}, "agreement": "The slab's 3 methods with dispersion agree on the sign, and span 0.07 eV, or 3% of r²SCAN+rVV10's value. RPBE, without dispersion, has the same sign as r²SCAN+rVV10.", "zero_point_term_to_add_eV": {"r²SCAN+rVV10": -0.18}}, {"quantity": "reaction energy to the lowest product found", "definition": "The same equation's energy, to the lowest product of a separate search over sites and conformers, which a learned potential proposed and DFT relaxed. No path to that product was calculated. This case's series take this value. Its route or site, before it relaxed: the group's H leaves with the other site's H, and its As atom bonds to that site. In it Si2 is bonded to Si5, Si14, Si4 and As84; As84 is bonded to H86, Si2 and Si5. Its total moment in r²SCAN+rVV10 is 0.0 μB, unlike that of the surface after the step.", "eV": {"r²SCAN+rVV10": 1.36, "HSE06-D3(BJ)": 1.44, "rev-vdW-DF2": 1.26, "RPBE": 1.1}, "agreement": "The slab's 3 methods with dispersion agree on the sign, and span 0.18 eV, or 13% of r²SCAN+rVV10's value. RPBE, without dispersion, has the same sign as r²SCAN+rVV10."}, {"quantity": "reaction energy before anything leaves", "definition": "The energy of the path's end less that of the surface before the step.", "eV": {"r²SCAN+rVV10": 2.0, "HSE06-D3(BJ)": 2.04, "rev-vdW-DF2": 1.96, "RPBE": 1.84}, "agreement": "The slab's 3 methods with dispersion agree on the sign, and span 0.08 eV, or 4% of r²SCAN+rVV10's value. RPBE, without dispersion, has the same sign as r²SCAN+rVV10.", "zero_point_term_to_add_eV": {"r²SCAN+rVV10": -0.16}}, {"quantity": "desorption energy of what leaves", "definition": "The energy of the products apart less that of the path's end. It includes the surface's relaxation afterwards, and no barrier to it was searched for.", "eV": {"r²SCAN+rVV10": 0.02, "HSE06-D3(BJ)": 0.04, "rev-vdW-DF2": 0.05, "RPBE": -0.03}, "agreement": "The slab's 3 methods with dispersion agree on the sign, and span 0.03 eV.", "zero_point_term_to_add_eV": {"r²SCAN+rVV10": -0.01}}], "rate_constants": {"about": "log₁₀ of rates in s⁻¹ over one saddle at one site, by harmonic transition-state theory. Each takes its method's energies, and r²SCAN+rVV10's quantum vibrations of the atoms that the zero-point terms cover, with those under 50 cm⁻¹ raised to that. The spread is that of the methods with dispersion. It isn't the whole error, since tunnelling, other paths, anharmonic motion and the other atoms' entropy are left out. None is given where a barrier is too low for the theory, or from a molecule that the method binds by under 3kT. They haven't been checked against measurements, and aren't rates of growth or etching.", "tables": [{"of": "From the surface before the step over the saddle.", "rates": [{"celsius": 400, "log10_per_second": {"r²SCAN+rVV10": -1.1, "HSE06-D3(BJ)": -1.5, "rev-vdW-DF2": 0.1, "RPBE": -0.2}, "spread_in_decades": 1.6}, {"celsius": 600, "log10_per_second": {"r²SCAN+rVV10": 2.4, "HSE06-D3(BJ)": 2.1, "rev-vdW-DF2": 3.4, "RPBE": 3.1}, "spread_in_decades": 1.3}, {"celsius": 800, "log10_per_second": {"r²SCAN+rVV10": 4.6, "HSE06-D3(BJ)": 4.4, "rev-vdW-DF2": 5.4, "RPBE": 5.2}, "spread_in_decades": 1.0}, {"celsius": 1000, "log10_per_second": {"r²SCAN+rVV10": 6.1, "HSE06-D3(BJ)": 5.9, "rev-vdW-DF2": 6.8, "RPBE": 6.6}, "spread_in_decades": 0.9}]}]}, "notes": ["In rev-vdW-DF2 the atoms' moments differ much from r²SCAN+rVV10's in the saddle.", "HSE06-D3(BJ)'s exact exchange is on VASP's coarser grid (PRECFOCK = Fast). "], "states": {"about": "All of these are r²SCAN+rVV10's, unless a key names another method. An atom's number is its place in the cell, and a bonded neighbour is any atom within about 1.3 times the sum of the covalent radii, which at a saddle can be a mere contact. Energies count from the surface before the step, with any arriving gas far away. An imaginary wavenumber is from DFT's curvature along a direction that the optimiser's model gave, so its size is roughly a lower limit. Stiff vibrations are the harmonic ones above 1300 cm⁻¹, of the atoms around the reacting bonds alone. An atom's moment is that within its Voronoi cell. A slab's gap and edges are those of the whole thin slab at its k-points, surface states and underside included, so they aren't the material's own. Those points omit Γ, so they can overstate even the slab's gap, and serve only to compare states. Where a molecule has no bound empty level, its LUMO is a state of its box. The dipole is the whole cell's, and is positive where its positive end is on top. Bader's charges are left out where their basins were doubtful, and on a slab with covalent bonds between like atoms, where their signs can mislead. Hirshfeld's are on another scale, and are usually several times smaller. ", "in_order": [{"state": "the surface before the step", "is": "a minimum", "energy_eV": 0.0, "lengths_Å": {"H85–H83": 3.49, "As84–H85": 1.52, "Si2–H83": 1.49}, "stiff_vibrations_per_cm": [2140, 2144, 2147, 2165], "bonded_neighbours_Å": {"Si2": "H83 1.49, Si5 2.34, Si14 2.34, Si4 2.35", "H83": "Si2 1.49", "As84": "H85 1.52, H86 1.53, Si5 2.40", "H85": "As84 1.52"}, "hirshfeld_charges_e": {"Si2": 0.06, "H83": -0.07, "As84": 0.07, "H85": -0.03}, "gap_eV": {"r²SCAN+rVV10": 2.06, "HSE06-D3(BJ)": 2.49}, "band_edges_from_the_vacuum_eV": {"r²SCAN+rVV10": {"highest_filled": -5.29, "lowest_empty": -3.23}, "HSE06-D3(BJ)": {"highest_filled": -5.52, "lowest_empty": -3.04}}, "dipole_e_Å": 0.0}, {"state": "the path's start", "is": "a minimum", "energy_eV": 0.0, "lengths_Å": {"H85–H83": 3.1, "As84–H85": 1.53, "Si2–H83": 1.5}}, {"state": "the saddle", "is": "a saddle", "energy_eV": 2.06, "lengths_Å": {"H85–H83": 0.79, "As84–H85": 2.44, "Si2–H83": 2.33}, "angles_deg": {"As84–H85–H83": 136, "Si2–H83–H85": 123}, "imaginary_wavenumber_per_cm": 318, "stiff_vibrations_per_cm": [2128, 2143, 3481], "bonded_neighbours_Å": {"Si2": "Si4 2.33, Si14 2.33, Si5 2.34", "H83": "H85 0.79", "As84": "H86 1.53, Si5 2.35", "H85": "H83 0.79"}, "hirshfeld_charges_e": {"Si2": 0.05, "H83": -0.03, "As84": 0.06, "H85": -0.03}, "moments_muB": {"cell": 0.0, "As84": 0.49, "Si2": -0.41}, "gap_eV": {"r²SCAN+rVV10": 1.13, "HSE06-D3(BJ)": 1.52}, "dipole_e_Å": -0.07}, {"state": "the path's end", "is": "a minimum", "energy_eV": 2.0, "lengths_Å": {"H85–H83": 0.75, "As84–H85": 3.29, "Si2–H83": 3.46}, "stiff_vibrations_per_cm": [2131, 2145, 4332], "bonded_neighbours_Å": {"Si2": "Si4 2.33, Si14 2.33, Si5 2.34", "H83": "H85 0.75", "As84": "H86 1.53, Si5 2.37", "H85": "H83 0.75"}, "hirshfeld_charges_e": {"Si2": 0.03, "H83": -0.01, "As84": 0.07, "H85": -0.01}, "moments_muB": {"cell": 0.0, "As84": 0.69, "Si2": -0.6}, "gap_eV": {"r²SCAN+rVV10": 1.01, "HSE06-D3(BJ)": 1.46}, "dipole_e_Å": -0.04}, {"state": "the surface after the step", "is": "a minimum", "stiff_vibrations_per_cm": [2133, 2147], "bonded_neighbours_Å": {"Si2": "Si4 2.33, Si14 2.33, Si5 2.33", "As84": "H86 1.53, Si5 2.37"}, "hirshfeld_charges_e": {"Si2": 0.02, "As84": 0.06}, "moments_muB": {"cell": 2.0, "As84": 0.74, "Si2": 0.68}, "gap_eV": {"r²SCAN+rVV10": 1.0, "HSE06-D3(BJ)": 1.46}, "band_edges_from_the_vacuum_eV": {"r²SCAN+rVV10": {"highest_filled": -5.1, "lowest_empty": -4.1}, "HSE06-D3(BJ)": {"highest_filled": -5.3, "lowest_empty": -3.83}}, "dipole_e_Å": -0.05}, {"state": "the leaving gas", "is": "a molecule of H₂", "lengths_Å": {"H85–H83": 0.74}, "stiff_vibrations_per_cm": [4379], "bonded_neighbours_Å": {"H83": "H85 0.74", "H85": "H83 0.74"}, "hirshfeld_charges_e": {"H83": 0.0, "H85": 0.0}, "homo_lumo_gap_eV": {"r²SCAN+rVV10": 10.86, "HSE06-D3(BJ)": 11.46}}]}, "structures": {"about": "Positions in Å of the reacting groups and the atoms that hold them, with the vacuum along +z. The slab is periodic in its plane, so two bonded atoms may be printed a cell apart. The minima and saddles are r²SCAN+rVV10's.", "the path's start": "Si2 3.85 1.35 14.85; Si4 1.93 2.70 14.87; Si5 5.78 2.67 14.90; Si14 3.84 -0.01 12.94; H83 3.85 0.48 16.07; As84 5.73 3.82 17.00; H85 5.56 2.48 17.71; H86 7.24 3.75 17.15", "the saddle": "Si2 3.87 1.40 14.80; Si4 1.94 2.70 14.87; Si5 5.80 2.72 14.93; Si14 3.84 -0.01 12.94; H83 4.19 1.36 17.10; As84 5.76 3.99 16.91; H85 4.55 1.94 17.49; H86 7.14 3.47 17.30", "the path's end": "Si2 3.85 1.40 14.81; Si4 1.93 2.70 14.88; Si5 5.79 2.69 14.93; Si14 3.85 0.00 12.95; H83 4.31 0.84 18.20; As84 5.78 4.01 16.90; H85 4.58 1.43 18.56; H86 7.20 3.56 17.24"}, "notes_on_the_results": {"doubts": ["On this path the group's As atom doesn't bond to the site that has lost its H. So the path's reaction energy, and any reverse barrier, are those of a form that lies well above the lowest product.", "The total spin changes between the path's end and the products apart. The crossing between the spin states wasn't calculated, and may lie higher or slow the step."]}, "run_times": ["relaxations with the learned potential PET-MAD and D3(BJ) (86 atoms): 48 s on 8 vCPUs (AMD EPYC).", "search for the step's paths with the learned potential PET-MAD and D3(BJ) (86 atoms): 991 s on 16 vCPUs (Intel Xeon).", "r²SCAN+rVV10 relaxation in VASP, with the learned potential PET-MAD choosing the steps, 4 runs (84 to 86 atoms): 359 to 974 s each on 32 vCPUs (AMD EPYC).", "r²SCAN+rVV10 single point in VASP, after a rough start in RPBE, 12 runs (84 to 86 atoms): 198 to 3,511 s each on 32 vCPUs (AMD EPYC, Intel Xeon).", "r²SCAN+rVV10 search for saddles and their ends in VASP, with the learned potential PET-MAD choosing the steps, 2 runs (86 atoms): 9,764 to 13,341 s each on 32 vCPUs (AMD EPYC).", "r²SCAN+rVV10 relaxation of a molecule in VASP, with the learned potential PET-MAD choosing the steps (2 atoms): 64 s on 8 vCPUs (AMD EPYC).", "r²SCAN+rVV10 single point of a molecule in VASP, after a rough start in RPBE (2 atoms): 101 s on 8 vCPUs (AMD EPYC).", "rev-vdW-DF2 single point of a molecule in VASP, after a rough start in RPBE (2 atoms): 21 s on 8 vCPUs (AMD EPYC).", "RPBE single point of a molecule in VASP, after a rough start in RPBE (2 atoms): 13 s on 8 vCPUs (AMD EPYC).", "HSE06-D3(BJ) single point of a molecule in VASP, after a rough start in RPBE (2 atoms): 17 s on 8 vCPUs (AMD EPYC).", "rev-vdW-DF2 single point in VASP, after a rough start in RPBE, 2 runs (84 to 86 atoms): 606 to 618 s each on 16 vCPUs (AMD EPYC).", "RPBE single point in VASP, after a rough start in RPBE, 2 runs (84 to 86 atoms): 495 to 588 s each on 16 vCPUs (AMD EPYC, Intel Xeon).", "HSE06-D3(BJ) single point in VASP, after a rough start in RPBE, 5 runs (84 to 86 atoms): 859 to 3,208 s each on 32 vCPUs (AMD EPYC).", "rev-vdW-DF2 single point in VASP, after a rough start in RPBE, 3 runs (84 to 86 atoms): 286 to 1,293 s each on 32 vCPUs (AMD EPYC, Intel Xeon).", "RPBE single point in VASP, after a rough start in RPBE, 3 runs (84 to 86 atoms): 185 to 296 s each on 32 vCPUs (AMD EPYC, Intel Xeon).", "r²SCAN+rVV10 force constants by finite differences in VASP, 4 runs (84 to 86 atoms): 3,749 to 8,616 s each on 32 vCPUs (AMD EPYC, Intel Xeon).", "r²SCAN+rVV10 force constants by finite differences in VASP (2 atoms): 305 s on 8 vCPUs (AMD EPYC).", "search for the lowest product with the learned potential PET-MAD and D3(BJ) (86 atoms): 121 s on 16 vCPUs (AMD EPYC)."]}